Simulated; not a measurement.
{"series": "Crystals in I4/mmm with 1 Ca, 2 Cu and 2 X in the primitive cell: Hall coefficients", "what_changes": "the element X, and at times its site or the structure's type", "about": "These values are gathered from the members' own records, and the series may have further members that aren't given here. A pair of members is compared in the methods that have both. The methods disagree on it if two put it in opposite orders, each by more than any stated margin, and it's otherwise too close to tell if one is within that margin. Signs are counted likewise. A percentage is null where the mean size is within the margin. Agreement between methods doesn't show that they're right.", "quantities": [{"quantity": "the mean weak-field Hall coefficient at 295 K, for equal mean free paths, in 1e-10 m³/C", "methods_and_checks": ["Plane-wave PAW DFT, on perfect crystals at zero pressure, some of which may really be disordered, or stable only at another pressure or temperature. The main method is r²SCAN. Every method takes the main one's 0 K lattice. The transport is semiclassical, and the scattering isn't calculated: all states are assumed to have equal paths. The mean is a third of the Hall tensor's trace, and is negative for electrons. Our Hall coefficients missed their lab check, which was fixed beforehand for equal paths. In 15 nonmagnetic compounds at room temperature, two of them silicides and none an aluminide, the main method's differed from the measured ones by a median 59%, with one sign wrong, and 5 of 14 elements' signs were wrong too. For equal times the compounds' differed by 57%, with no sign wrong. With the phonons' own scattering they differed by 39%, with no sign wrong, in the 14 that gave a value. Most of the measurements are of films or were read off figures, and three doubtful ones were left out. Other studies of three of our worst misses, which we looked for only afterwards, differ from those used by up to tenfold and lie nearer to ours, so these figures may overstate our errors up to twofold."], "members": [{"member": "CaCu2Si2 (I4/mmm)", "note": "In HSE06 the program warned of a possible lower state, with a gap or unpaired spins, though true metals can get that warning too. None was searched for.", "r²SCAN": 0.676, "PBEsol": 0.743, "LAK": 0.703, "HSE06": 0.649}, {"member": "CaCu2P2 (I4/mmm)", "note": "The mean Hall coefficient's sign depends on the scattering: r²SCAN's for equal paths is the opposite of that for equal times, and so may be wrong.", "r²SCAN": -4.68, "PBEsol": -4.33, "LAK": -4.17, "HSE06": -4.96}, {"member": "CaCu2Ge2 (I4/mmm)", "note": "In HSE06 the program warned of a possible lower state, with a gap or unpaired spins, though true metals can get that warning too. None was searched for.", "r²SCAN": 0.998, "PBEsol": 1.05, "LAK": 1.05, "HSE06": 0.951, "r²SCAN with spin–orbit coupling": 0.999}], "agreement": {"margin": 0.05, "all methods": {"on_each_member's_sign": {"agree": 3, "disagree": 0}, "on_each_pair's_order": {"agree": 3, "disagree": 0}}, "PBEsol against r²SCAN": {"on_each_member's_sign": {"agree": 3, "disagree": 0}, "on_each_pair's_order": {"agree": 3, "disagree": 0}, "mean_difference": 0.156, "mean_absolute_difference_as_percent_of_the_mean_size": 7.4, "mean_absolute_difference_in_changes_between_members_as_percent_of_their_mean_size": 5.2}, "LAK against r²SCAN": {"on_each_member's_sign": {"agree": 3, "disagree": 0}, "on_each_pair's_order": {"agree": 3, "disagree": 0}, "mean_difference": 0.196, "mean_absolute_difference_as_percent_of_the_mean_size": 9.3, "mean_absolute_difference_in_changes_between_members_as_percent_of_their_mean_size": 8.5}, "HSE06 against r²SCAN": {"on_each_member's_sign": {"agree": 3, "disagree": 0}, "on_each_pair's_order": {"agree": 3, "disagree": 0}, "mean_difference": -0.118, "mean_absolute_difference_as_percent_of_the_mean_size": 5.6, "mean_absolute_difference_in_changes_between_members_as_percent_of_their_mean_size": 4.5}}}, {"quantity": "the mean weak-field Hall coefficient at 295 K, for equal relaxation times, in 1e-10 m³/C", "methods_and_checks": ["Plane-wave PAW DFT, on perfect crystals at zero pressure, some of which may really be disordered, or stable only at another pressure or temperature. The main method is r²SCAN. Every method takes the main one's 0 K lattice. The transport is semiclassical, and the scattering isn't calculated: all states are assumed to have equal times. The mean is a third of the Hall tensor's trace, and is negative for electrons. Our Hall coefficients missed their lab check, which was fixed beforehand for equal paths. In 15 nonmagnetic compounds at room temperature, two of them silicides and none an aluminide, the main method's differed from the measured ones by a median 59%, with one sign wrong, and 5 of 14 elements' signs were wrong too. For equal times the compounds' differed by 57%, with no sign wrong. With the phonons' own scattering they differed by 39%, with no sign wrong, in the 14 that gave a value. Most of the measurements are of films or were read off figures, and three doubtful ones were left out. Other studies of three of our worst misses, which we looked for only afterwards, differ from those used by up to tenfold and lie nearer to ours, so these figures may overstate our errors up to twofold."], "members": [{"member": "CaCu2Si2 (I4/mmm)", "note": "In HSE06 the program warned of a possible lower state, with a gap or unpaired spins, though true metals can get that warning too. None was searched for.", "r²SCAN": -0.027, "PBEsol": 0.098, "LAK": -0.089, "HSE06": -0.141}, {"member": "CaCu2P2 (I4/mmm)", "note": "The mean Hall coefficient's sign depends on the scattering: r²SCAN's for equal paths is the opposite of that for equal times, and so may be wrong.", "r²SCAN": 5.97, "PBEsol": 3.77, "LAK": 8.0, "HSE06": 14.1}, {"member": "CaCu2Ge2 (I4/mmm)", "note": "In HSE06 the program warned of a possible lower state, with a gap or unpaired spins, though true metals can get that warning too. None was searched for.", "r²SCAN": 0.234, "PBEsol": 0.452, "LAK": 0.202, "HSE06": 0.081, "r²SCAN with spin–orbit coupling": 0.271}], "agreement": {"margin": 0.05, "all methods": {"on_each_member's_sign": {"agree": 2, "disagree": 1}, "on_each_pair's_order": {"agree": 3, "disagree": 0}}, "PBEsol against r²SCAN": {"on_each_member's_sign": {"agree": 2, "disagree": 0, "too_close_to_tell": 1}, "on_each_pair's_order": {"agree": 3, "disagree": 0}, "mean_difference": -0.619, "mean_absolute_difference_as_percent_of_the_mean_size": 40.8, "mean_absolute_difference_in_changes_between_members_as_percent_of_their_mean_size": 40.3}, "LAK against r²SCAN": {"on_each_member's_sign": {"agree": 2, "disagree": 0, "too_close_to_tell": 1}, "on_each_pair's_order": {"agree": 3, "disagree": 0}, "mean_difference": 0.645, "mean_absolute_difference_as_percent_of_the_mean_size": 34.1, "mean_absolute_difference_in_changes_between_members_as_percent_of_their_mean_size": 34.9}, "HSE06 against r²SCAN": {"on_each_member's_sign": {"agree": 2, "disagree": 0, "too_close_to_tell": 1}, "on_each_pair's_order": {"agree": 3, "disagree": 0}, "mean_difference": 2.62, "mean_absolute_difference_as_percent_of_the_mean_size": 134.8, "mean_absolute_difference_in_changes_between_members_as_percent_of_their_mean_size": 138.1}}}, {"quantity": "the transverse magnetoresistance at 295 K, in 10 T and for a path of 10 nm, in %", "methods_and_checks": ["Plane-wave PAW DFT, on perfect crystals at zero pressure, some of which may really be disordered, or stable only at another pressure or temperature. The main method is r²SCAN. Every method takes the main one's 0 K lattice. The transport is semiclassical, and the scattering isn't calculated: all states are assumed to have equal paths. It's a mean over three axes at right angles, and has no lab check."], "members": [{"member": "CaCu2Si2 (I4/mmm)", "note": "In HSE06 the program warned of a possible lower state, with a gap or unpaired spins, though true metals can get that warning too. None was searched for.", "r²SCAN": 0.49, "PBEsol": 0.5, "LAK": 0.47, "HSE06": 0.48}, {"member": "CaCu2P2 (I4/mmm)", "r²SCAN": 1.8, "PBEsol": 1.7, "LAK": 2.0, "HSE06": 2.2}, {"member": "CaCu2Ge2 (I4/mmm)", "note": "In HSE06 the program warned of a possible lower state, with a gap or unpaired spins, though true metals can get that warning too. None was searched for.", "r²SCAN": 0.62, "PBEsol": 0.66, "LAK": 0.57, "HSE06": 0.59, "r²SCAN with spin–orbit coupling": 0.61}], "agreement": {"margin": 0.01, "all methods": {"on_each_member's_sign": {"agree": 3, "disagree": 0}, "on_each_pair's_order": {"agree": 3, "disagree": 0}}, "PBEsol against r²SCAN": {"on_each_member's_sign": {"agree": 3, "disagree": 0}, "on_each_pair's_order": {"agree": 3, "disagree": 0}, "mean_difference": -0.0167, "mean_absolute_difference_as_percent_of_the_mean_size": 5.2, "mean_absolute_difference_in_changes_between_members_as_percent_of_their_mean_size": 10.7}, "LAK against r²SCAN": {"on_each_member's_sign": {"agree": 3, "disagree": 0}, "on_each_pair's_order": {"agree": 3, "disagree": 0}, "mean_difference": 0.0433, "mean_absolute_difference_as_percent_of_the_mean_size": 9.3, "mean_absolute_difference_in_changes_between_members_as_percent_of_their_mean_size": 19.1}, "HSE06 against r²SCAN": {"on_each_member's_sign": {"agree": 3, "disagree": 0}, "on_each_pair's_order": {"agree": 3, "disagree": 0}, "mean_difference": 0.12, "mean_absolute_difference_as_percent_of_the_mean_size": 15.1, "mean_absolute_difference_in_changes_between_members_as_percent_of_their_mean_size": 32.8}}}]}